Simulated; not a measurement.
{"formula": "Ca2GaSn", "space_group": "Amm2", "property": "relaxed structure and formation energy", "method": {"name": "r²SCAN", "program": "dft", "known_error": "On alloys and other crystals with few anions or none in our tests, it missed measured formation enthalpies by 0.05 eV per atom and volumes by 1.5% on average. Its competing phases and elements may have used any of our builds. Put on one zero, their energies agreed within 0.13 meV per atom in nine of ten, but about one magnetic run in fifty ended in another state."}, "notes": ["A learned potential took the relaxation's first steps, and DFT finished it. No distortion of lower symmetry was looked for, except any that an order of spins or orbitals brings, so the crystal may be unstable against one.", "The values with spin–orbit coupling rest on a further run, with no atom moved. All the others leave it out.", "The hull is built from a list of measured and predicted phases of these elements, in the same method. Most of those were relaxed by a learned potential and then loosely by DFT, which in a few left the potential's cell as it was.", "The states at the Fermi level are averaged over about 0.1 eV.", "A label such as Ca1 counts that element's sites, in the structure's order.", "The formation energy is relative to fcc Ca, α-Ga and grey Sn.", "Our list of phases has no other structure of this formula, so none was compared.", "The relaxed crystal is itself among the listed phases, one from the Materials Project.", "r²SCAN puts grey tin, the reference for Sn, about 0.1 eV per atom too far below white tin, the metal (against the real difference in Mehl et al., arXiv:2010.07168). So a metal's formation energy can be about 0.1 eV too high for each Sn atom, as our fit to measured intermetallics also finds, with a wide scatter. That changes its energy above the hull only where elemental Sn is a competing phase."], "structure": {"cell": {"a": 4.345, "b": 4.593, "c": 11.36}, "sites": [["Ca", "2a", 0, 0, 0], ["Ca", "2b", 0.5, 0, 0.2784], ["Ga", "2a", 0, 0, 0.7176], ["Sn", "2b", 0.5, 0, 0.5676]], "relaxed_in": "r²SCAN", "before_relaxation": {"source": "a calculated one from the Materials Project", "space_group": "Amm2", "cell": {"a": 4.379, "b": 4.621, "c": 11.4}, "sites": [["Ca", "2a", 0, 0, 0], ["Ca", "2b", 0.5, 0, 0.2768], ["Ga", "2a", 0, 0, 0.7169], ["Sn", "2b", 0.5, 0, 0.5641]]}}, "values": {"formation_energy_eV_per_atom": -0.683, "energy_above_hull_meV_per_atom": 17, "cohesive_energy_eV_per_atom": 3.25, "band_gap_eV": 0.0, "states_at_fermi_level_per_eV_per_atom": 0.27, "unenhanced_sommerfeld_coefficient_mJ_per_K2_per_mol_of_atoms": 0.64, "density_g_per_cm3": 3.93, "volume_Å3_per_atom": 28.34, "magnetic_order": "none", "formation_energy_with_spin_orbit_eV_per_atom": -0.684, "band_gap_with_spin_orbit_eV": 0.0, "states_at_fermi_level_with_spin_orbit_per_eV_per_atom": 0.27, "dimensions_of_bonding": 3, "is_polar": true, "nearest_neighbours_Å": {"Ga–Sn": 2.76, "Ca–Ga": 3.21}, "neighbours": {"Ca1": "3 Ga (1 at 3.21 and 2 at 3.37 Å), 4 Sn at 3.25 Å and 6 Ca (2 at 3.84 and 4 at 4.04 Å)", "Ca2": "4 Ga at 3.24 Å, 3 Sn (1 at 3.29 and 2 at 3.32 Å) and 6 Ca (2 at 3.84 and 4 at 4.04 Å)", "Ga": "2 Sn at 2.76 Å (104° apart) and 7 Ca (1 at 3.21, 4 at 3.24 and 2 at 3.37 Å)", "Sn": "2 Ga at 2.76 Å (104° apart) and 7 Ca (4 at 3.25, 1 at 3.29 and 2 at 3.32 Å)"}, "lowest_mixture_of_other_formulas": [{"formula": "CaGa2", "space_group": "P6_3/mmc", "share_of_atoms": 0.375, "formation_energy_eV_per_atom": -0.601, "structure_is_from": "the Materials Project"}, {"formula": "Ca2Sn", "space_group": "Pnma", "share_of_atoms": 0.375, "formation_energy_eV_per_atom": -0.766, "structure_is_from": "the Materials Project"}, {"formula": "CaSn", "space_group": "Cmcm", "share_of_atoms": 0.25, "formation_energy_eV_per_atom": -0.75, "structure_is_from": "the Materials Project"}], "energy_above_that_mixture_meV_per_atom": 17}, "notes_on_the_results": {"notes": ["No moments survive from a start with parallel spins."]}, "run_times": {"relaxation_and_ground_state": ["r²SCAN single point, 3 runs (4 atoms): from 7 s (270 k-points, light settings) to 10 s (270 k-points, spin-polarised, light settings) on 4 vCPUs (AMD EPYC), summing to 26 s.", "r²SCAN relaxation (4 atoms, 320 k-points, 5 steps): 14 s on 4 vCPUs (AMD EPYC).", "r²SCAN relaxation (4 atoms, 1,944 k-points, 5 steps): 22 s on 16 vCPUs (AMD EPYC).", "r²SCAN single point with band energies (4 atoms, 420 k-points, bands at 304 k-points): 18 s on 4 vCPUs (AMD EPYC).", "r²SCAN single point with density of states (4 atoms, 1,500 k-points): 33 s on 4 vCPUs (AMD EPYC).", "r²SCAN+SOC single point with density of states (4 atoms, 1,500 k-points): 32 s on 16 vCPUs (AMD EPYC).", "Together these used 20 vCPU-minutes."]}}